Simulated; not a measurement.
{"formula": "SrCrO4", "space_group": "P2_1/c", "property": "relaxed structure and ground state", "method": {"name": "BLYP", "program": "dft", "in_general": "The crystal is relaxed with density functional theory in a plane-wave PAW code, using BLYP, a GGA functional, with spin. DFT starts from a learned potential's guess (PET-MAD or PET-OMat) where that lies near the starting structure, and from the starting structure too where the guess goes far. A few collinear magnetic orders are tried wherever a moment survives, and the relaxation keeps the starting symmetry unless such an order lowers it. All this is at 0 K, for perfectly ordered crystals, without zero-point energy, spin–orbit coupling, a Hubbard U or long-range dispersion forces."}, "structure": {"cell": {"a": 6.929, "b": 7.566, "c": 8.779, "beta": 126.14}, "sites": [["Sr", "4e", 0.183, 0.1528, 0.2749], ["Cr", "4e", 0.3074, 0.6606, 0.1973], ["O", "4e", 0.123, 0.6651, 0.6167], ["O", "4e", 0.1888, 0.5042, 0.2523], ["O", "4e", 0.3352, 0.5929, 0.0317], ["O", "4e", 0.4187, 0.2137, 0.1205]], "relaxed_in": "BLYP", "starting_structure": "a measured one from the Crystallography Open Database", "before_relaxation": {"space_group": "P2_1/c", "cell": {"a": 6.741, "b": 7.375, "c": 8.591, "beta": 126.77}, "sites": [["Sr", "4e", 0.1699, 0.159, 0.2719], ["Cr", "4e", 0.3108, 0.6649, 0.1977], ["O", "4e", 0.1177, 0.6627, 0.6201], ["O", "4e", 0.2022, 0.5055, 0.2584], ["O", "4e", 0.3275, 0.6012, 0.0256], ["O", "4e", 0.4105, 0.2179, 0.1224]]}}, "values": {"volume_Å3_per_atom": 15.49, "density_g_per_cm3": 3.64, "formation_energy_eV_per_atom": -2.576, "band_gap_eV": 2.68, "least_direct_gap_eV": 2.71, "magnetic_order": "none"}, "measured": ["Measured at an unlisted temperature: a = 6.741 Å, b = 7.375 Å, c = 8.591 Å and β = 126.77° (Effenberger and Pertlik, Zeitschrift für Kristallographie, 1986; COD 9014695). The relaxed volume is 8.6% larger. In the measured cell, the relaxed fractional coordinates put every atom within 0.09 Å of its measured place."], "notes_on_the_results": {"notes": ["Relaxed SrCrO₄: space group P2_1/c, 24 atoms in the primitive cell, 15.49 Å³ per atom, 3.64 g/cm³", "Neighbours: Sr has 9 O at 2.62 to 3.11 Å [1 more O at 3.53 Å]. Cr has 4 O (2 at 1.66, 1 at 1.67 and 1 at 1.68 Å) [CrO₄ tetrahedron, angles 105 to 112°]. O1 has 1 Cr at 1.68 Å and 3 Sr (1 at 2.68, 1 at 2.78 and 1 at 3.11 Å). O2 has 1 Cr at 1.67 Å and 2 Sr at 2.67 and 2.69 Å. O3 has 1 Cr at 1.66 Å and 2 Sr at 2.62 and 2.75 Å. O4 has 1 Cr at 1.66 Å and 2 Sr at 2.66 and 2.71 Å. The shortest Sr–Cr distance is 3.39 Å.", "Formation energy: −2.576 eV per atom, from fcc Sr (space group Fm-3m), antiferromagnetic bcc Cr (space group Im-3m) and O₂ molecules.", "Magnetism: no moments survive from a start with parallel spins.", "Band gap (BLYP): 2.68 eV, indirect, from the zone-boundary point k = (0.5, 0, 0) to a point near k = (0.11, 0.08, 0.22). The least direct gap is 2.71 eV, at Γ. Here k is in the reciprocal axes of the conventional cell."]}, "run_times": {"this_calculation": ["The learned potential PET-OMat, first guess at the structure, which DFT may not use (24 atoms): 11 s on 4 vCPUs (AMD EPYC).", "BLYP single point (24 atoms, 36 k-points, spin-polarised): 15 s on 4 vCPUs (AMD EPYC).", "BLYP single point (24 atoms, 120 k-points): 10 s on 16 vCPUs (AMD EPYC).", "BLYP relaxation (24 atoms, 36 k-points, 7 steps): 8 s on 16 vCPUs (AMD EPYC).", "BLYP single point with band energies, 2 runs (24 atoms, 30 k-points): 8 s (bands at 44 k-points) and 10 s (bands at 73 k-points) on 16 vCPUs (AMD EPYC).", "Together these used 11 vCPU-minutes."]}}